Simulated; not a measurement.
{"formula": "PbMgI4", "space_group": "C2/m", "property": "band gap", "method": {"name": "HSE06, without phonons or spin–orbit coupling, but for the values that name the coupling", "program": "dft", "known_error": "In our tests on ten halides of Tl or Pb, HSE06 without spin–orbit coupling missed the measured gap by 0.3 eV on average, either way."}, "notes": ["The change that spin–orbit coupling makes to the gap is from HSE06 made self-consistent with it.", "In our tests on five halides of Tl or Pb, HSE06's gap with the coupling was 0.4 to 1.0 eV narrower than the measured one.", "Coordinates of k are in the reciprocal axes of the conventional cell."], "values": {"band_gap_eV": 3.24, "gap_type": "indirect", "valence_top_at": "zone-boundary point k = (0, 0, 0.5)", "conduction_bottom_at": "zone-boundary point k = (1, 0, 0)", "least_direct_gap_eV": 3.5, "least_direct_gap_at": "zone-boundary point k = (0, 0, 0.5)", "band_gap_with_spin_orbit_eV": 2.52, "least_direct_gap_with_spin_orbit_eV": 2.72}, "structure": {"cell": {"a": 15.716, "b": 4.324, "c": 7.744, "beta": 118.03}, "sites": [["Pb", "2a", 0, 0, 0], ["Mg", "2d", 0, 0.5, 0.5], ["I", "4i", 0.1228, 0, 0.7651], ["I", "4i", 0.3715, 0, 0.6777]], "relaxed_in": "r²SCAN+rVV10", "starting_structure": "a calculated one from the Alexandria database"}, "ground_state": {"method": "r²SCAN+rVV10", "program": "dft", "energy_above_hull_meV_per_atom": 20, "band_gap_eV": 2.9, "band_gap_with_spin_orbit_eV": 2.19, "magnetic_order": "none"}, "run_times": {"this_property": ["HSE06 single point with band energies, 2 runs (6 atoms): 10 s (16 k-points, bands at 1 k-point) and 23 s (48 k-points, bands at 6 k-points) on 16 vCPUs (Intel Xeon).", "HSE06+SOC single point with band energies (6 atoms, 16 k-points, bands at 1 k-point): 56 s on 16 vCPUs (Intel Xeon).", "Together these used 24 vCPU-minutes."]}}